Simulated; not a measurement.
{"formula": "GaAlN2", "space_group": "I-42d", "property": "point defect", "of": {"defect": "Mg on Ga's site"}, "method": {"name": "r²SCAN supercell at one k-point, searched from several starting structures in PBEsol, relaxed in VASP, given its energies by single points in our DFT code, corrected for its size, and set against HSE06's band edges", "program": "VASP 6.6.1 for the supercells' structures, with our DFT code for their energies, our DFT code for the band edges and the permittivity, and pydefect 0.10.1 for the correction", "known_error": "Twenty-four acceptors' levels were 0.26 eV from measured ones on average, and mostly too deep, and localised holes were up to 0.8 eV too deep; formation energies were 0.5 eV off for Schottky and Frenkel pairs, nearly all in halides, and a like calculation of neutral oxygen vacancies was 0.8 eV off. All those tests but the oxygen vacancies' had VASP's energies for the supercells, and not our DFT code's. The cells weren't relaxed again in our DFT code, which would usually change the energies only slightly."}, "notes": ["Charges from +1 to −1 were calculated, in a supercell of 80 atoms whose images lie 9.9 Å apart. There, at one mean-value k-point, away from Γ, VASP relaxed seven defect structures with PBEsol, and then, with r²SCAN, the best at each charge that the defect held. A relaxation stops, often at its first step in the second functional, once it is predicted to gain under 4 meV more in the first or 8 meV in the second, and that gain is counted. One that runs out of steps may have up to 50 meV left. The size correction (after Kumagai and Oba) uses a static permittivity of 8.9.", "The remaining notes are on the crystal's structure and ground state.", "The gap in r²SCAN is typically 20 to 30% too narrow, by our tests."], "caution": "Some of these results are doubtful; see the notes after them.", "structure": {"cell": {"a": 4.432, "c": 8.871}, "sites": [["Ga", "4a", 0, 0, 0], ["Al", "4b", 0, 0, 0.5], ["N", "8d", 0.2626, 0.25, 0.125]], "relaxed_in": "r²SCAN", "starting_structure": "a calculated one from the Alexandria database"}, "values": {"host_band_gap_eV": 4.23, "stable_charges": [0, -1], "further_charges_may_be_stable": true, "transition_levels": [{"charges": "0/-1", "above_valence_band_eV": 0.84, "below_conduction_band_eV": 3.39, "kind": "hole localised at the defect"}], "formation_energy_with_fermi_level_at_valence_band_top_eV": {"0": 2.2, "-1": 3.04}, "formation_energy_with_fermi_level_in_mid_gap_eV": 0.93, "growth_for_these_energies": {"favours_the_defect": "most", "chemical_potentials_from_elements_at_0_K_eV": {"Mg": -0.85, "Ga": -0.28}, "in_equilibrium_with": ["the phases into which the crystal would decompose, in its place", "N₂ gas at 1000 K and 1 bar", "solid AlN from the Materials Project", "solid Mg₃N₂ from the Materials Project"]}, "unpaired_electrons": {"0": 1, "-1": 0}}, "ground_state": {"method": "r²SCAN", "program": "our DFT code", "energy_above_hull_meV_per_atom": 14, "magnetic_order": "none"}, "notes_on_the_results": {"notes": ["Aligned by the mean electrostatic potential, HSE06's valence-band top lies 0.62 eV below r²SCAN's, and its conduction-band bottom 0.17 eV above r²SCAN's, whose gap is 3.43 eV with the supercell's settings. Unless it is said below, a deep level stays put while those edges move, so its depth changes by that edge's shift.", "The formation energies and levels are from single points in our DFT code with r²SCAN, at the same k-point, on the structures that VASP relaxed: the perfect cell's and the defect's at charges of +1, 0 and −1, and also as the trapped hole distorts it. The elements' energies are our DFT code's too, as the chemical potentials are. The structures, the spins, the orbitals that decide which states count and the relaxation that follows a capture are VASP's. So are r²SCAN's own gap and band edges above.", "At the level (0/−1) the hole is localised on a single N (one with 2 Al, 1 Ga and 1 Mg neighbours). Its energy is taken from the orbital that it empties, in the distorted cell with that orbital filled, since r²SCAN would spread it out, and moves with the valence-band top from r²SCAN to HSE06. In our tests holes that spread this far over their neighbours came out 0.2 to 0.3 eV too deep in a cell of the usual size. It isn't known whether the defect can turn positive, since no starting structure put a second hole into the first one's distortion.", "At a charge of −1, it has 4 N at 2.04 Å, where Ga had 4 N at 1.95 Å. At a charge of 0 the defect has the localised hole. 53% of its orbital is on one N, with 6% on another N nearby. The first N's 2 bonds to Al, of 1.85 Å, lengthen by 0.05 Å, its bond to Ga, of 1.91 Å, lengthens by 0.05 Å, and its bond to Mg, of 2.04 Å, lengthens by 0.14 Å.", "These energies put the crystal 14 meV per atom above its competing phases of other formulas, which is within the functional's error, so it is taken as level with them, which narrows the chemical potentials' range or fixes them.", "The following capture's numbers are only for information, and aren't settled, since the carrier is loosely trapped, and in GaN such a one's emission came out 0.8 eV too low. At a charge of 0 the defect can capture an electron from the conduction-band bottom, which frees 3.39 eV. The atoms then move, by 1.0 amu^½ Å in mass-weighted distance, and give 0.57 eV to phonons, so the emission peaks at 2.82 eV. Of that relaxation, 0.19 eV is the correction for the cell's size, mostly for the ions' polarisation beyond it. The motion and its forces are only those within the cell. By the forces that set off that motion, the phonons' mean energy is 72 meV, and so the Huang–Rhys factor is 8.0. That makes the band 0.48 eV wide at half its height in the cold, and 0.51 eV at 300 K. The two states' parabolas cross 3.5 eV up, which is the classical barrier to capture without light. Any error in HSE06's gap passes into these energies.", "With the Fermi level at the valence-band top, the formation energy is 4.05 eV at a charge of +1. By these runs that charge is never stable, and in a larger cell the defect may not keep it.", "N₂ is taken as no richer than at 1000 K and 1 bar, and all else is at 0 K. With the Fermi level less than 1.19 eV below the conduction-band bottom its energy is below zero, so it would form until it had pushed the Fermi level back.", "Only the nearest neighbours are listed, so longer bonds may be left out. HSE06 often makes so wide a gap too narrow, by a few tenths of an eV or, in the widest, by over 2 eV, so levels may lie further from one edge or both than is given, and one just inside the true gap may be missed. The edges' error also passes into the formation energies of charged states, and of those with a shallow or localised carrier.", "The remaining notes are on the crystal's structure and ground state.", "Another structure of this formula, one from the Materials Project in space group P3m1, lies 6 meV per atom below the crystal."]}, "run_times": {"this_property": ["Our DFT code, r²SCAN single point, 6 runs: from 5 s (8 atoms, 5×5×5 k-mesh) to 64 s (80 atoms, 1 k-point, spin-polarised) on 4 vCPUs, summing to 3.5 min.", "Our DFT code, HSE06 single point with band energies (8 atoms, 75 k-points, bands at 1 k-point): 14 s on 16 vCPUs (AMD EPYC).", "Our DFT code, r²SCAN single point with band energies, 2 runs (8 atoms, 245 k-points): 5 s (bands at 4 k-points) and 14 s (bands at 20 k-points) on 4 vCPUs.", "Our DFT code, r²SCAN DFPT Γ-point phonons, permittivity and Born charges with their ground state (8 atoms, 5×5×5 k-mesh, further k-points of its own for the field's response): 22 s on 4 vCPUs (AMD EPYC).", "pydefect, finite-size charge corrections, 10 runs: 2 to 3 s each on 4 vCPUs, summing to 24 s.", "Its runs, timed or not, include those on the perfect crystal, and any on an element, but not those behind its hull of competing phases."]}}